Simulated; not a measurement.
{"formula": "Tl2Ba2CaCu2O8", "space_group": "I4/mmm", "property": "sound speeds, the Debye temperature, and rough estimates of the thermal conductivity", "method": {"name": "Christoffel's equation for sound, starting from the crystal as relaxed in AM05", "program": "VASP 6.6.1", "run_in": "AM05", "by_quantity": ["Debye temperature, longitudinal speed of sound, transverse speed of sound: AM05, from the elastic constants"], "in_general": "The elastic constants, from strained cells in the ground state's own method, give the speeds and the Debye temperature. Cahill's model gives the conductivity of a glass, and Slack's formula a rough one for the crystal, with no scattering calculated and the anharmonicity guessed from Poisson's ratio. In our test on 51 measured crystals, with r²SCAN's elastic constants, Slack's was typically off by a factor of 2.6, either way. The ground state's own program gives the stresses. Our own scripts fit the elastic constants to them, and apply the published formulas."}, "caution": "Some of these results are doubtful; see the notes after them.", "structure": {"cell": {"a": 3.832, "c": 29.932}, "sites": [["Tl", "4e", 0, 0, 0.288], ["Ba", "4e", 0, 0, 0.1163], ["Ca", "2a", 0, 0, 0], ["Cu", "4e", 0, 0, 0.45], ["O", "4e", 0, 0, 0.2196], ["O", "4e", 0, 0, 0.3547], ["O", "8g", 0, 0.5, 0.052]], "relaxed_in": "AM05", "starting_structure": "a calculated one from the Materials Project"}, "values": {"longitudinal_sound_speed_of_a_polycrystal_in_km/s": 4.45, "shear_sound_speed_of_a_polycrystal_in_km/s": 2.48, "Debye_mean_of_the_sound_speeds_in_km/s": 2.74, "highest_sound_speed_in_any_direction_in_km/s": 4.81, "lowest_sound_speed_in_any_direction_in_km/s": 2.22, "acoustic_impedance_of_a_polycrystal_in_MRayl": 32.9, "Debye_temperature_from_the_elastic_constants_in_K": 334, "least_lattice_thermal_conductivity_at_300_K_by_Cahill's_model_in_W/(m_K)": 0.8, "lattice_thermal_conductivity_at_300_K_by_Slack's_formula_in_W/(m_K)": null}, "notes_on_the_results": {"notes": ["Sound, from the elastic constants by VASP's AM05: in a polycrystal 4.45 km/s lengthwise and 2.48 in shear, from a bulk modulus of 85.8 GPa, a shear modulus of 45.3 GPa and a density of 7.39 g/cm³. Its acoustic impedance is 32.9 MRayl.", "The three waves' speeds in km/s are 4.72, 2.79 and 2.22 along a; 4.20, 2.22 and 2.22 along c. Over all directions they range from 2.22 to 4.81.", "Debye temperature: 334 K, from a mean speed of 2.74 km/s, which is over the single crystal's directions and weights the slowest waves most.", "Cahill's model gives 0.80 W/(m K) at 300 K for the conductivity that its lattice would have as a glass, which is roughly the least that it could have.", "In AM05 it is a metal, whose electrons carry and scatter heat, so Slack's estimate is left out.", "A strain moves atoms by up to 0.10 Å, so a constant may depend on the strain's size."]}, "run_times": {"this_calculation": ["The learned potential PET-OMat, finite-difference Hessian to precondition DFT's relaxation, 5 runs (15 atoms): 9 to 13 s each on 4 vCPUs, summing to 56 s.", "VASP, AM05 relaxation in a fixed cell for the elastic constants, 5 runs (15 atoms, 15×15×15 k-mesh): from 28 min (3 steps) to 3.6 h (5 steps) on 32 vCPUs, summing to 9.9 h.", "VASP, AM05 single point for the elastic constants (15 atoms, 15×15×15 k-mesh): 14 min on 32 vCPUs (AMD EPYC).", "Together these used 323 vCPU-hours."]}}